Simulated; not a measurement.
{"formula": "Ag3InF6", "space_group": "P2_1/c", "property": "electric field gradients and quadrupole couplings", "method": {"name": "r²SCAN", "program": "dft", "known_error": "In our tests on 74 crystals, 83 quadrupole couplings of various elements lay typically 10% from the measured ones, and within 25% four times in five, though small ones can be far off."}, "notes": ["The gradients are for atoms at rest. Vzz is the tensor's principal value of largest size. A coupling is the size of eQVzz/h, for the isotope's tabulated quadrupole moment Q (Stone, IAEA, INDC(NDS)-0833, 2021). A site's number counts its element's sites in the structure's order.", "Spin–orbit coupling is left out, which can move the gradients at and beside In. In our tests it moved some heavy elements' by next to nothing, and Bi's in Bi₂Se₃ by over half.", "The remaining notes are on the crystal's structure and ground state.", "r²SCAN puts Cu's and Ag's filled d levels too high, so such a compound's gap is typically 1 to 2 eV too narrow, and can close."], "caution": "Some of these results are doubtful; see the notes after them.", "values": {"sites": {"Ag1": {"Vzz_1e21_V_per_m2": -3.74, "asymmetry": 0.99}, "Ag2": {"Vzz_1e21_V_per_m2": 3.47, "asymmetry": 0.97}, "In": {"Vzz_1e21_V_per_m2": 1.81, "asymmetry": 0.18, "Vzz_axis": "at 48° to its shortest bond (to F)", "isotope": "115In", "quadrupole_coupling_size_MHz": 33.8, "highest_NQR_line_MHz": 5.62}, "F1": {"Vzz_1e21_V_per_m2": 6.26, "asymmetry": 0.18}, "F2": {"Vzz_1e21_V_per_m2": 7.94, "asymmetry": 0.23}, "F3": {"Vzz_1e21_V_per_m2": 5.35, "asymmetry": 0.88}}}, "structure": {"cell": {"a": 5.768, "b": 6.269, "c": 9.578, "beta": 121.28}, "sites": [["Ag", "2a", 0, 0, 0], ["Ag", "4e", 0.2039, 0.0736, 0.7455], ["In", "2d", 0.5, 0, 0.5], ["F", "4e", 0.1541, 0.1692, 0.4496], ["F", "4e", 0.257, 0.7286, 0.4148], ["F", "4e", 0.4115, 0.0748, 0.2653]], "relaxed_in": "r²SCAN", "starting_structure": "a calculated one from the Materials Project"}, "ground_state": {"method": "r²SCAN", "program": "dft", "energy_above_hull_meV_per_atom": 13, "magnetic_order": "none"}, "notes_on_the_results": {"notes": ["By Löwdin's projections, In's p orbital along the axis of Vzz holds 0.34 electrons, and the two across it 0.35 each on average. These counts move charge from anions to cations, so they compare only between sites with like neighbours, and to about 0.03 electron. In our tests an imbalance of under 0.2 electron followed the gradient poorly.", "Where the asymmetry is near 1, Vzz's sign and axis say little.", "The remaining notes are on the crystal's structure and ground state.", "Learned potentials relaxed some other structures of this formula and put them higher, and DFT didn't calculate them, so one may still be lower."]}, "run_times": {"this_property": ["r²SCAN single point with electric field gradients (20 atoms, 120 k-points): 9 s on 16 vCPUs (AMD EPYC).", "r²SCAN single point (20 atoms, 120 k-points): 13 s on 16 vCPUs (AMD EPYC).", "Together these used 5.9 vCPU-minutes."]}}